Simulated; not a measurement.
{"formula": "BaV2O6·H2O", "space_group": "P2_12_12_1", "property": "an insulator's quasiparticle gap, with spin–orbit coupling", "method": {"name": "G₀W₀ with spin–orbit coupling, starting from the crystal as relaxed in r²SCAN", "program": "dft", "run_in": "G₀W₀ with spin–orbit coupling", "as_run": ["G₀W₀ from r²SCAN, by the DFT code, on the structure that r²SCAN relaxed in the DFT code, with the screening's full dependence on frequency and without phonons. Each band edge is then moved as spin–orbit coupling moves it in r²SCAN."], "by_quantity": ["band gap, least direct gap: G₀W₀ from r²SCAN, plus r²SCAN's shift by spin–orbit coupling"], "in_general": "One step of many-body perturbation theory corrects the band edges, usually r²SCAN's. With elements beyond Ni, each then moves as spin–orbit coupling moves it in r²SCAN. Excitons and phonons are left out. On 23 heavy-atom crystals it missed measured gaps by 0.2 eV on average and 0.9 at worst, mostly too wide. Beyond those, CsF's was 0.8 too narrow. Those tests extrapolated the basis, where this calculation takes the DFT code's correction for it, and their errors needn't hold where compact d or f levels form a band edge. The DFT code calculates the quasiparticle levels, and r²SCAN's with and without the coupling. Our own scripts extrapolate the first in k-points, apply the DFT code's correction for the incomplete basis, interpolate them onto the crystal's denser bands, and add the coupling's effect.", "caveats": ["No parameter was fitted to measurement, but r²SCAN is G₀W₀'s usual start here because it came nearest to measured gaps in tests, which may have included this crystal."]}, "notes": ["G₀W₀ from r²SCAN, by the DFT code, on the structure that r²SCAN relaxed in the DFT code, with the screening's full dependence on frequency and without phonons. Each band edge is then moved as spin–orbit coupling moves it in r²SCAN."], "caution": "Some of these results are doubtful; see the notes after them.", "values": {"band_gap_by_G₀W₀_plus_r²SCAN's_shift_by_spin–orbit_coupling_in_eV": 5.38, "least_direct_gap_by_G₀W₀_plus_r²SCAN's_shift_by_spin–orbit_coupling_in_eV": 5.42, "excess_of_the_least_direct_gap_over_the_band_gap_by_G₀W₀_plus_r²SCAN's_shift_by_spin–orbit_coupling_in_eV": 0.04}, "structure": {"cell": {"a": 7.39, "b": 8.996, "c": 9.797}, "sites": [["Ba", "4a", 0.237, 0.1051, 0.4737], ["V", "4a", 0.0308, 0.7708, 0.6769], ["V", "4a", 0.2215, 0.4971, 0.4918], ["O", "4a", 0.0075, 0.2373, 0.6607], ["O", "4a", 0.0558, 0.5956, 0.5911], ["O", "4a", 0.1023, 0.3818, 0.3954], ["O", "4a", 0.1051, 0.8598, 0.3353], ["O", "4a", 0.1419, 0.6041, 0.0848], ["O", "4a", 0.1573, 0.3734, 0.8896], ["O", "4a", 0.2139, 0.8733, 0.6705], ["H", "4a", 0.0156, 0.8719, 0.2628], ["H", "4a", 0.152, 0.7599, 0.3258]], "relaxed_in": "r²SCAN", "starting_structure": "one from the Crystallography Open Database (Avtamonova et al., Izvestiya Akademii Nauk SSSR, Neorganicheskie Materialy, 1988), to which we added H by geometry"}, "notes_on_the_results": {"notes": ["Band gap in G₀W₀, with spin–orbit coupling: 5.38 eV, indirect, from Γ to the zone-boundary point k = (0.5, 0.5, 0). The least direct gap is 5.42 eV, at the zone-boundary point k = (0.5, 0.5, 0). Other k-points, in another valley or along a flat band, lie so near an edge in energy that whether the gap is direct is too close to tell. Taken at face value, the valence band is 0.04 eV lower at the zone-boundary point k = (0.5, 0.5, 0) than at Γ, and the conduction band is 0.01 eV higher at the zone-boundary point k = (0.5, 0, 0) than at the zone-boundary point k = (0.5, 0.5, 0). Here k is in the reciprocal axes of the conventional cell. Without the coupling the band gap is 5.38 eV. The steps and the error that follow are of that gap.", "In r²SCAN, G₀W₀'s two edge states lie 3.53 eV apart. With bare exact exchange in place of r²SCAN's exchange and correlation they would lie 15.6 eV apart, so screening takes back 10.2 eV. The quasiparticles' weights Z are 0.74 at the top and 0.75 at the bottom.", "Convergence: 12 k-points, with the screening and the empty bands cut off at 100 eV, give an unconverged 5.70 eV between the final edge states. Extrapolating the mesh, from 4 and 12 points, changes that by −0.01 eV. The DFT code's own correction for the incomplete basis, taken from two further runs on that finer mesh, one without it and one with it and with the program's own choice of bands and screening cutoff, changes those states' separation by −0.31 eV. The numerical error is about ±0.25 eV, mostly from the basis. That error's share from the basis isn't measured for this crystal, but is taken as 40% of the correction, and at least 0.25 eV.", "The compact d levels of V converge very slowly with the basis in GW, so where they form a band edge, the gap rests on the DFT code's correction for that basis, and may be off by a few tenths of an eV. But its accuracy isn't established for V, where the error may be larger."], "on_the_method": {"caveats": ["The compact d levels of V converge very slowly with the basis in GW, so where they form a band edge, the gap rests on the DFT code's correction for that basis, and may be off by a few tenths of an eV. But its accuracy isn't established for V, where the error may be larger.", "The numerical error is about ±0.25 eV, mostly from the basis. That error's share from the basis isn't measured for this crystal, but is taken as 40% of the correction, and at least 0.25 eV."], "uncertainty_of_the_calculation": {"band gap": "0.25 eV"}}}, "run_times": {"this_calculation": ["G₀W₀@r²SCAN quasiparticle energies with their ground state (48 atoms, 4 k-points, 1,639 bands, 100 eV screening cutoff): 55 s on 16 vCPUs (AMD EPYC).", "G₀W₀@r²SCAN quasiparticle energies with their ground state (48 atoms, 12 k-points, 1,639 bands, 100 eV screening cutoff): 4.5 min on 60 vCPUs (AMD EPYC).", "G₀W₀@r²SCAN quasiparticle energies without the basis correction, with their ground state (48 atoms, 12 k-points, 1,639 bands, 100 eV screening cutoff): 5.1 min on 16 vCPUs (Intel Xeon).", "G₀W₀@r²SCAN quasiparticle energies with the basis correction, with their ground state (48 atoms, 12 k-points, 1,032 bands, 100 eV screening cutoff): 3.9 min on 16 vCPUs (Intel Xeon).", "r²SCAN single point with band energies, 2 runs (48 atoms, 3×3×3 k-mesh): 16 s (bands at 1 k-point) and 19 s (bands at 4 k-points) on 16 vCPUs.", "r²SCAN+SOC single point with band energies (48 atoms, 3×3×3 k-mesh, with a search for the band edges over many further k-points): 92 s on 16 vCPUs (Intel Xeon).", "Together these used 7.7 vCPU-hours."]}}